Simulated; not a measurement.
{"fragment": "Hf(CH3O)(MeCp)(CH3)", "formula": "HfC8H13O", "abbreviations": {"MeCp": "methylcyclopentadienyl, C6H7"}, "face": "HfSi(210)", "about": "Part of a network of reactions for the thermal atomic layer deposition of HfSi on itself. The slab was cut from the crystal at rev-vdW-DF2's lattice (a = 6.878, b = 3.778, c = 5.234 Å), and is 6.0 Å thick, with its lowest 42% of atoms held and Si outermost. In rev-vdW-DF2 it had the lowest surface energy of 39 endings of 9 low-index faces that aren't polar, each in its smallest cell, at chemical potentials midway between those of the film's equilibria with its two neighbouring solids. In rev-vdW-DF2's tests of this slab with Cl, CO and an adatom, a finer k-mesh than the energies' moved an energy of adsorption by up to 0.004 eV (0.2%), a wider cell (where the site was the same) by 0.009 eV (0.5%), and more held layers by 0.07 eV (4.1%), where the percentages are of those energies' mean size.", "method": "Plane-wave PAW DFT. rev-vdW-DF2 made the structures and vibrations, from starts that learned potentials proposed, and r²SCAN+rVV10, optB88-vdW and RPBE are single points on those structures. optB88-vdW is close kin to rev-vdW-DF2, so their agreement shows little, and RPBE has no dispersion, so it binds large fragments too weakly. A star marks what is adsorbed. Each fragment is alone in its cell on a clean face, where a film that grows is crowded and rough. Energies are electronic, with no zero-point energy unless they say so. The slab is Hf48Si48, with its lowest 40 atoms held, in a cell of 2.14 nm² by 25 Å, with a dipole correction. Its k-mesh is 2×2 shifted for structures and 2×2 shifted for energies, which are extrapolated from a Gaussian smearing of 0.2 eV. Each energy had a search for lower electronic states. rev-vdW-DF2's also tested for a magnet, and the other methods have spin only where it found one. Free molecules and solids were relaxed in rev-vdW-DF2 too, in cells and meshes of their own, and each method has one cutoff for them and the slab. Atoms count as bonded within 1.22 times the sum of their covalent radii plus 0.1 Å, and hollows of different stacking aren't told apart. Wavenumbers are with the slab held still, so by the reduced mass the stretch of a bond to one of its atoms is too low, by up to about half where that atom is much the lighter.", "search": "The learned potential PET-MAD relaxed 112 starts, which were made by docking it at random sites. It then tried 96 changes to the lowest. Another learned potential relaxed 144 more starts. DFT relaxed 4 of the proposed structures.", "known_errors": ["Against 9 binding energies of H, O and small molecules on Ru, Rh and Ir, derived from measurements, the mean absolute error was 0.33 eV (29% of the mean size) in rev-vdW-DF2, 0.49 (43%) in r²SCAN+rVV10, 0.33 (29%) in optB88-vdW and 0.29 (25%) in RPBE. In rev-vdW-DF2, all of them were too strong. RPBE's error is mostly that of NH₃ and two alkanes, which it binds too weakly or not at all. In rev-vdW-DF2, 7 differences between them of over 0.2 eV (0.61 on average) were 25% off, and 100% had the right sign. So rev-vdW-DF2 missed our pass mark (0.2 eV and 25%, with differences under 50% off and 85% right in sign). Trends between faces are barely tested. No measured case had a halogen, a precursor or a large ligand, or was on Mo or a compound.", "In all 26 whole reactions that were checked against tabulated enthalpies (of metal halides, carbonyls and RuO₄), all four methods put the way from the gaseous precursor to the film too far uphill, by a mean 1.6 to 1.9 eV a molecule (47% to 57% of the mean size). Their spread doesn't show this error, and how it's shared among the steps is unknown.", "A random 75 early fragments were searched again, about three times as hard and from another seed. In rev-vdW-DF2 that found a state over 0.1 eV lower (3% of a mean formation energy) in 6 of them, by at most 0.8 eV. The larger ones among them had had about 50 to 65 starts on PET-MAD, where later ones have 112."], "first_starts_that_became_something_else_on_PET-MAD": {"Hf(CH3O)(MeCp)* + CH3*": 1, "HfH(cyclo[C(CH3)CHCCHCH])(CH3O)(CH3)*": 1}, "formation_energy_eV": {"reaction": "Hf(solid) + 8 CH4(g) + H2O(g) → Hf(CH3O)(MeCp)(CH3)* + 10.5 H2(g)", "rev-vdW-DF2": 3.36, "r²SCAN+rVV10": 3.94, "optB88-vdW": 3.15, "RPBE": 6.28, "range": "3.13 eV, 75% of their mean size (0.79 eV without RPBE)", "signs": "agree"}, "in_rev-vdW-DF2": {"bonded": "Hf to 3 Hf and 2 Si; H to 1 Hf; O to 1 Hf", "bonds_to_the_slab_Å": {"Hf1–Si(s)": [2.67, 2.79], "Hf1–Hf(s)": [3.3, 3.42, 3.54], "H3–Hf(s)": [2.27], "O23–Hf(s)": [2.14]}, "own_bonds_Å": {"Hf1–C2": 2.27, "Hf1–C10": 2.57, "C6–C10": 1.5, "Hf1–C11": 2.53, "C10–C11": 1.43, "Hf1–C13": 2.51, "C11–C13": 1.43, "Hf1–C15": 2.49, "C13–C15": 1.41, "Hf1–C17": 2.51, "C10–C17": 1.42, "C15–C17": 1.43, "Hf1–O23": 2.09, "C19–O23": 1.43}, "bader_charge_e": 0.04, "bader_charges_e": {"Hf1": 1.89, "C2": -0.5, "C6": 0.04, "C10": -0.1, "C11": -0.23, "C13": -0.15, "C15": -0.15, "C17": -0.15, "C19": 0.48, "O23": -1.21}, "work_function_eV": {"clean": 4.4, "with_it": 3.8}, "d_band_centre_of_the_bonded_atoms_when_clean_eV": 1.4, "largest_move_of_a_slab_atom_Å": 0.26, "wavenumbers_cm-1": "44 53 61 72 87 94 116 122 142 158 173 179 199 224 273 280 318 326 334 338 413 435 546 596 604 612 625 785 803 835 867 890 933 962 975 1007 1013 1030 1058 1125 1152 1194 1222 1225 1304 1330 1360 1381 1384 1392 1417 1419 1432 1438 1441 1466 2632 2877 2910 2911 2929 2957 2984 2986 2990 3005 3124 3128 3151", "poses_and_their_eV_above_it_on_the_structures_mesh": [["Hf to 3 Hf and 2 Si; H to 1 Hf; O to 1 Hf", 0.0], ["Hf to 3 Hf and 2 Si; C to 1 Hf; H to 1 Hf; O to 1 Hf", 0.05]], "structure_Å": "Hf1 0.00 0.00 1.70; C2 -0.78 -2.09 2.13; H3 -0.92 -2.94 1.40; H4 -1.76 -2.04 2.63; H5 -0.06 -2.54 2.85; C6 -3.19 0.90 3.23; H7 -3.66 1.39 2.37; H8 -3.45 -0.17 3.20; H9 -3.65 1.32 4.14; C10 -1.72 1.12 3.26; C11 -1.00 2.15 2.57; H12 -1.48 2.99 2.04; C13 0.36 2.12 3.00; H14 1.14 2.80 2.67; C15 0.50 1.05 3.91; H16 1.42 0.76 4.42; C17 -0.77 0.42 4.06; H18 -1.00 -0.43 4.70; C19 2.84 -1.07 2.86; H20 2.26 -1.41 3.74; H21 3.46 -0.19 3.13; H22 3.51 -1.88 2.54; O23 1.96 -0.72 1.79; Si(s) 0.20 0.26 -0.95; Hf(s) -0.60 -2.30 -0.75; Hf(s) 2.45 -1.01 -0.27; Hf(s) -1.22 2.59 -0.38; Si(s) -2.16 0.01 -0.07"}, "run_times": ["a search for a fragment's poses with the learned potential PET-MAD (119 atoms): 1,293 s on 16 vCPUs (Intel Xeon).", "relaxations with a learned potential, and not DFT (119 atoms): 30 s on one shared H100.", "rev-vdW-DF2 relaxation of a slab, 5 runs (96 to 119 atoms): 89 to 1,132 s each on 16 vCPUs (AMD EPYC, Intel Xeon).", "rev-vdW-DF2 single point on a slab, with a search for lower electronic states, 4 runs (96 to 119 atoms): 130 to 484 s each on 16 vCPUs (AMD EPYC, Intel Xeon).", "r²SCAN+rVV10 single point on a slab, with a search for lower electronic states, 2 runs (96 to 119 atoms): 220 to 327 s each on 16 vCPUs (AMD EPYC, Intel Xeon).", "optB88-vdW single point on a slab, with a search for lower electronic states, 2 runs (96 to 119 atoms): 138 to 217 s each on 16 vCPUs (Intel Xeon).", "RPBE single point on a slab, with a search for lower electronic states, 2 runs (96 to 119 atoms): 66 to 85 s each on 16 vCPUs (AMD EPYC).", "rev-vdW-DF2 force constants of an adsorbate by finite differences in the DFT code, 4 runs (119 atoms): 1,579 to 6,802 s each on 16 vCPUs (AMD EPYC, Intel Xeon)."]}